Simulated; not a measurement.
{"formula": "Ge2Te3", "space_group": "P-31m", "property": "vacancy", "of": {"defect": "Ge vacancy", "site": ["Ge", "2e", 0, 0, 0.1705], "charge": 0}, "method": {"name": "r²SCAN+rVV10 supercell, relaxed in a fixed cell", "program": "dft", "known_error": "In 25 pure metals the vacancy's energy was 0.3 eV from the measured one on average and up to 1.1 eV off; no alloy or metallic compound was checked, and of magnetic compounds only two oxides, whose O vacancies were 0.3 and 0.9 eV too high."}, "notes": ["It is in a supercell of 60 atoms that repeats every 12.0 Å.", "Its cell was run without spin, so no moment was looked for.", "In the compound the chemical potential of Ge is at most its element's, and wherever it is lower, the vacancy costs less by as much.", "An element's sites are numbered in the order in which the structure lists them.", "The values leave out spin–orbit coupling."], "values": {"formation_energy_with_its_atom_put_in_its_element_eV": 1.39, "the_same_with_no_atom_moved_eV": 2.6, "element_as": "Ge (space group Fd-3m)", "change_of_net_moment_muB": null}, "structure": {"cell": {"a": 6.936, "c": 7.08}, "sites": [["Ge", "2c", "1/3", "2/3", 0], ["Ge", "2e", 0, 0, 0.1705], ["Te", "6k", 0.358, 0, 0.2683]], "relaxed_in": "r²SCAN+rVV10", "starting_structure": "a calculated one from the Alexandria database"}, "ground_state": {"method": "r²SCAN+rVV10", "program": "dft", "energy_above_hull_meV_per_atom": 19, "magnetic_order": "none"}, "notes_on_the_results": {"notes": ["Of the sites that DFT relaxed, the cheapest is Ge2.", "Relaxing moves the nearest atoms: 1 Ge by 1.21 Å inwards; 3 Te by 0.25 Å inwards. The distances that shorten by 0.4 Å or more, to under 3.6 Å, are 3 Ge–Te from 3.98 to 2.83 Å.", "A learned potential (PET-OMat) gave DFT its first guesses, and found no other low minimum by pushing the atoms around this vacancy. From the undistorted crystal, DFT reached the same energy. Also relaxed: Ge1, 0.06 eV higher (its largest move is Ge's 0.19 Å)."]}, "run_times": {"this_property": ["The learned potential PET-OMat, relaxations of a supercell with a vacancy (59 atoms, 2 defect positions): 25 s on 16 vCPUs (Intel Xeon).", "r²SCAN+rVV10 relaxation in a fixed cell, 4 runs (18 k-points): from 71 s (59 atoms, 6 steps) to 91 s (59 atoms, 9 steps) on 16 vCPUs (AMD EPYC), summing to 5.2 min.", "r²SCAN+rVV10 single point, 5 runs: from 6 s (10 atoms, 600 k-points) to 1.7 min (59 atoms, 100 k-points) on 16 vCPUs (AMD EPYC), summing to 4.8 min.", "r²SCAN+rVV10 single point (10 atoms, 108 k-points): 12 s on 4 vCPUs (AMD EPYC).", "Together these used 2.8 vCPU-hours.", "Its runs, timed or not, include those on the perfect crystal, but not any shared ones behind its element's energy."]}}